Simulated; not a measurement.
{"fragment": "CH3OH", "formula": "CH4O", "covered_by": "CH2CHCH2*, 3 in the cell, or 2.9 a nm²", "face": "Ir(111)", "about": "Part of a network of reactions for the thermal atomic layer deposition of Ir on itself. The slab was cut from the crystal at rev-vdW-DF2's lattice (a = 3.859 Å), and is 11.1 Å thick, with its lowest 67% of atoms held. In rev-vdW-DF2's tests of this slab with Cl, CO and an adatom, a finer k-mesh than the energies' moved an energy of adsorption by up to 0.02 eV (1.0%), a wider cell (where the site was the same) by 0.05 eV (2.3%), and more held layers by 0.06 eV (2.9%), where the percentages are of those energies' mean size.", "method": "Plane-wave PAW DFT in our DFT code. rev-vdW-DF2 made the structures and vibrations, from starts that learned potentials proposed, and r²SCAN+rVV10, optB88-vdW and RPBE are single points on those structures. optB88-vdW is close kin to rev-vdW-DF2, so their agreement shows little. RPBE has no dispersion, so it binds large fragments too weakly, to the slab and to each other. A star marks what is adsorbed. Energies are electronic, with no zero-point energy unless they say so. PET-MAD ran with D3 dispersion. The slab is Ir96, with its lowest 64 atoms held, in a cell of 1.03 nm² by 30 Å, with a dipole correction. Its k-mesh is 2×2 shifted for structures and 3×3 shifted for energies, which are extrapolated from a Gaussian smearing of 0.2 eV. Each energy had a search for lower electronic states. rev-vdW-DF2's also tested for a magnet, and the other methods have spin only where it found one. In a bond or a structure the slab's atoms are marked (s) and the layer's (l), and z is from the slab's highest atom under the layer alone. Atoms count as bonded within 1.22 times the sum of their covalent radii plus 0.1 Å, and hollows of different stacking aren't told apart. Wavenumbers are with the slab held still, so by the reduced mass the stretch of a bond to one of its atoms is too low, by up to about half where that atom is much the lighter. The layer is held still too, so the stretch of a heavy atom's bond to one of its light atoms can be several times too low. The layer's copies are spectators, and whatever the equation names is added to them. Every structure has that same count, which stay whole on the slab but are arranged anew, and its energy is taken against the layer alone, as its own search arranged it, which needn't be the lowest way. What is added can squeeze the spectators into the rest of a small cell, which can cost more than on a wide face at this coverage. Only a metal atom that is added, bare or in a complex, may bond to spectators, and not if one of its ligands is their like. Any other bond to one counts as another species, and so as another step. Whether such a layer would form, or last at a process's temperature, isn't tested here.", "the_layer_alone_in_rev-vdW-DF2": {"copies_by_their_bonds": {"C to 1 Ir (×3)": 3}}, "known_errors": ["Against 9 binding energies of H, O and small molecules on Ru, Rh and Ir, derived from measurements, the mean absolute error was 0.33 eV (29% of the mean size) in rev-vdW-DF2, 0.49 (43%) in r²SCAN+rVV10, 0.33 (29%) in optB88-vdW and 0.29 (25%) in RPBE. In rev-vdW-DF2, all of them were too strong. RPBE's error is mostly that of NH₃ and two alkanes, which it binds too weakly or not at all. In rev-vdW-DF2, 7 differences between them of over 0.2 eV (0.61 on average) were 25% off, and 100% had the right sign. So rev-vdW-DF2 missed our pass mark (0.2 eV and 25%, with differences under 50% off and 85% right in sign). Trends between faces are barely tested. No measured case had a halogen, a precursor or a large ligand, or was on Mo or a compound.", "That check is of clean faces. Among spectators only two values were checked, water's binding among O on Ru and CO's barrier to burning among O on Rh (with 0.44 of a layer, against the measured 0.5), and the mean absolute error was 0.18 eV (20% of the mean size) in rev-vdW-DF2, 0.33 (37%) in r²SCAN+rVV10, 0.18 (21%) in optB88-vdW and 0.27 (30%) in RPBE. These are too few for a pass.", "A lower arrangement may exist. A fragment that is no step's reactant has seldom had such a start.", "Of 161 random states and tops on covered faces, a search twice as long from another seed found one lower by over 0.1 eV for 29 (18%), by 1.12 eV at most, and only a higher one for 25. It found one for 1 of the 2 that had none.", "In 14 random cases with no spin in the narrower cells, VASP's r²SCAN+rVV10 gave the saddles' heights over their two ends within 0.008 eV of this program's on average (1.0% of their mean size), and 0.04 eV at worst."], "search": "The learned potential PET-MAD relaxed 72 starts, and then 32 changes to the lowest. Another learned potential relaxed the lowest again. DFT relaxed 5 of the proposed structures.", "reaction": "CH3OH(g) → CH3OH*", "its_energy_eV": {"covered": {"rev-vdW-DF2": -0.51, "r²SCAN+rVV10": -0.61, "optB88-vdW": -0.57, "RPBE": 0.11, "range": "0.72 eV, 160% of their mean size (0.10 eV without RPBE)", "signs": "differ, but only by RPBE's"}, "clean": {"rev-vdW-DF2": -0.71, "r²SCAN+rVV10": -0.9, "optB88-vdW": -0.73, "RPBE": -0.04}}, "rise_from_the_clean_face_eV": {"rev-vdW-DF2": 0.2, "r²SCAN+rVV10": 0.29, "optB88-vdW": 0.16, "RPBE": 0.15, "range": "0.14 eV, 70% of their mean size (0.13 eV without RPBE)", "signs": "agree"}, "in_rev-vdW-DF2": {"bonded": "no bond to the slab", "bonded_on_the_clean_face": "O to 1 Ir", "bonds_to_the_slab_Å": "none, and the nearest contact is 2.70 Å", "own_bonds_Å": {"C1–H2": 1.1, "C1–H3": 1.11, "C1–H4": 1.11, "C1–O5": 1.43, "O5–H6": 0.99}, "bader_charge_e": -0.06, "bader_charges_e": {"C1": 0.5, "H2": 0.01, "H3": -0.01, "H4": -0.01, "O5": -1.08, "H6": 0.52}, "work_function_eV": {"the_layer_alone": 4.14, "with_it": 4.32}, "wavenumbers_cm-1": "37 73 95 116 128 141 483 1010 1057 1135 1330 1413 1437 1453 2882 2924 3007 3361", "to_the_nearest_spectators_Å": ["H3–H(l) 2.26", "O5–H(l) 2.30", "H4–H(l) 2.44"], "structure_Å": "C1 0.00 0.00 3.60; H2 0.48 0.18 4.57; H3 -1.09 -0.12 3.77; H4 0.15 0.88 2.95; O5 0.59 -1.17 3.04; H6 0.36 -1.20 2.08; H(l) -2.34 -1.46 2.44; H(l) 2.55 -0.29 2.23; H(l) -1.80 2.25 2.44"}, "notes": ["CH3OH* is bound differently on the clean face (O to 1 Ir), so the two faces' values are of unlike states."], "run_times": ["a search for a fragment's layers with the learned potential PET-MAD (152 atoms): 3,305 s on 16 vCPUs (AMD EPYC).", "anneals by molecular dynamics, and relaxations with a learned potential, and not DFT (120 atoms): 92 s on one shared H100.", "relaxations with a learned potential, and not DFT, 2 runs (120 to 126 atoms): 1 to 2 s each on one shared H100.", "rev-vdW-DF2 relaxation of a slab in our DFT code, 10 runs (120 to 126 atoms): 122 to 1,638 s each on 16 vCPUs (AMD EPYC, Intel Xeon).", "rev-vdW-DF2 single point on a slab in our DFT code, with a search for lower electronic states, 3 runs (120 to 126 atoms): 51 to 1,053 s each on 16 vCPUs (AMD EPYC, Intel Xeon).", "a search for a fragment's poses with the learned potential PET-MAD (102 atoms): 256 s on 16 vCPUs (AMD EPYC).", "a search for a fragment's poses among spectators with the learned potential PET-MAD (126 atoms): 767 s on 16 vCPUs (Intel Xeon).", "r²SCAN+rVV10 single point on a slab in our DFT code, with a search for lower electronic states, 2 runs (120 to 126 atoms): 239 to 559 s each on 16 vCPUs (AMD EPYC, Intel Xeon).", "optB88-vdW single point on a slab in our DFT code, with a search for lower electronic states, 2 runs (120 to 126 atoms): 108 to 290 s each on 16 vCPUs (AMD EPYC, Intel Xeon).", "RPBE single point on a slab in our DFT code, with a search for lower electronic states, 2 runs (120 to 126 atoms): 60 to 84 s each on 16 vCPUs (AMD EPYC).", "rev-vdW-DF2 force constants of an adsorbate by finite differences in our DFT code (126 atoms): 2,796 s on 16 vCPUs (Intel Xeon)."]}